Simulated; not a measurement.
{"formula": "BiSbTe3", "space_group": "P2/m", "property": "a dopant's or impurity's charge states, levels and formation energy", "of": {"defect": "Fe on Sb's site"}, "series": ["Guests on Sb's site in BiSbTe3 (P2/m)", "Fe on Sb's site in different crystals"], "results": {"r²SCAN+rVV10": {"method": {"name": "r²SCAN+rVV10 supercell at one k-point, searched from several starting structures in PBEsol, corrected for its size, and set against HSE06's band edges, with the energies of the states that are stable or nearly so from a larger supercell of 100 atoms at four k-points", "program": "VASP 6.6.1 for the supercells and the alignment of the band edges, and our DFT code for the host's permittivities, gap in HSE06 and competing phases, with our own scripts for the search, the relaxations and the size correction", "known_error": "As it's run here, against 45 measured levels of 3d metals on a site (19 in Si or Ge), this method was 0.21 eV off on average, or 17% of the gap (101% at worst), and mostly too high, where guessing mid-gap is 24% off. Any that it didn't find in the gap (8) count as at its edge. That missed our pass mark, since it often mistook the change from one guest to another. As it's run here, 30 levels of 3d metals were 0.19 eV from measured ones on average, or 22% of their mean depth, and mostly too high. Any that it didn't find in the gap (1) count as at its edge. For impurities of all sorts it missed our pass mark in Ge, since it lacked over a fifth of the levels and it often mistook the change from one guest to another: 29 levels were 24% of the gap off on average, and mostly too high. The tests of the method as it's run here weren't blind: the calculation, and our rules for which values count, were refined after results on those cases had been seen, though nothing was fitted to them. With earlier builds and no larger supercell, a blind test passed our mark on 28 levels of Ti to Cu, nearly all in tetrahedral semiconductors, whose depths were 0.18 eV from measured ones on average (21% of the mean depth), though both in gaps of over 3.5 eV were 0.8 eV too high. Formation energies were checked only for 8 interstitial 3d metals in Si, and were 0.43 eV (16%) from measured ones on average, and mostly too low.", "formation_energies": "They are VASP's, all lowered by 0.01 eV, which is our DFT code's difference from it on single points at a charge of −1, each with its own elements. That is because VASP's PAW files here are lighter."}, "values": {"host_band_gap_in_HSE06_eV": 0.6, "stable_charges": [0, -1], "transition_levels": [{"charges": "0/-1", "above_valence_band_eV": 0.17, "below_conduction_band_eV": 0.43}], "formation_energy_with_fermi_level_at_valence_band_top_eV": {"0": 0.76, "-1": 0.93, "-2": 1.76}, "formation_energy_with_fermi_level_in_mid_gap_eV": 0.63, "growth_for_these_energies": {"favours_the_defect": "most", "chemical_potentials_from_elements_at_0_K_eV": {"Fe": -0.1, "Sb": -0.18}, "in_equilibrium_with": ["solid Sb₂Te₃ from the Materials Project", "solid FeTe₂ from the Materials Project", "solid FeTe from the Materials Project"]}, "unpaired_electrons": {"0": 5, "-1": 4}, "capture_of_a_carrier": {"check_of_the_relaxation_energy": {"method": "r²SCAN+rVV10 in VASP, on its own structures, corrected for each cell's size", "in_the_first_supercell_at_one_k_point_eV": 0.11, "in_100_atoms_with_four_k_points_eV": 0.09}, "charge_before": 0, "captures": "electron", "zero_phonon_line_eV": 0.43, "relaxation_energy_eV": 0.11, "mean_phonon_energy_meV": null, "huang_rhys_factor": null, "classical_barrier_to_nonradiative_capture_eV": null, "emission_peak_if_radiative_eV": 0.33, "emission_width_at_300_K_eV": 0.17}}, "bader_charges": {"method": "Bader's partition of r²SCAN+rVV10's density in our DFT code, on VASP's structures and spins, in units of e. They are usually much smaller than formal charges.", "by_the_cell's_charge": {"0": {"guest": 0.87, "atom_that_it_replaces": 0.6, "nearest_neighbours": [{"element": "Te", "count": 6, "mean_charge": -0.53, "in_the_perfect_crystal": -0.48}]}, "−1": {"guest": 0.77, "atom_that_it_replaces": 0.6, "nearest_neighbours": [{"element": "Te", "count": 6, "mean_charge": -0.56, "in_the_perfect_crystal": -0.48}]}}}, "second_code": {"method": "Our DFT code repeated the stable states in r²SCAN+rVV10 as single points on VASP's structures and spins, with its own PAW files and its own energies of the elements. It then searched each for a lower electronic state, with the spin free and the atoms held. The structures, the band edges, any change in a larger supercell and any hydrogen-like estimate are taken from the first calculation, so those aren't checked.", "levels_above_valence_band": {"(0/−1)": {"VASP_eV": 0.17, "dft_eV": 0.17, "difference_as_percent_of_the_gap": -1.3}}, "formation_energy_from_the_elements_in_mid_gap": {"VASP_eV": 0.72, "dft_eV": 0.71, "difference_as_percent": -1.3}, "search_by_charge": {"0": "It found no state more than 0.05 eV lower.", "−1": "It found no state more than 0.05 eV lower."}}}, "HSE06": {"method": {"name": "HSE06 supercell at one k-point, with the atoms relaxed from where r²SCAN+rVV10 left them after a search in PBEsol, and corrected for its size, with r²SCAN+rVV10's changes of energy in a larger supercell of 100 atoms at four k-points", "program": "Our DFT code, after the semilocal runs in VASP 6.6.1, with our own scripts for the search, the relaxations and the size correction", "known_error": "As it's run here, against 45 measured levels of 3d metals on a site (19 in Si or Ge), this method was 0.18 eV off on average, or 16% of the gap (101% at worst), where guessing mid-gap is 24% off. Any that it didn't find in the gap (7) count as at its edge. That missed our pass mark, since it often mistook the change from one guest to another. As it's run here, 30 levels of 3d metals were 0.18 eV from measured ones on average, or 21% of their mean depth. Any that it didn't find in the gap (5) count as at its edge. For impurities of all sorts it missed our pass mark in Ge, since it lacked over a fifth of the levels and it often mistook the change from one guest to another: 30 levels were 24% of the gap off on average, and mostly too high. The tests of the method as it's run here weren't blind: the calculation, and our rules for which values count, were refined after results on those cases had been seen, though nothing was fitted to them."}, "values": {"host_band_gap_eV": 0.63, "stable_charges": [0, -1], "further_charges_may_be_stable": true, "transition_levels": [{"charges": "0/-1", "above_valence_band_eV": null, "below_conduction_band_eV": null}]}, "second_code": {"method": "For a random sample, VASP repeated this study in HSE06 with its own PAW files, from the same structures of r²SCAN's, which it relaxed. It shares the host's gap, the step from the supercell's k-point to the valence-band top, the permittivity and r²SCAN's changes in a larger supercell. It tried only the spins that r²SCAN had, and made no search for a lower state.", "result": "Neither code has a settled deep level."}}, "DD-RSH-CAM": {"method": {"name": "DD-RSH-CAM supercell at one k-point, with the atoms relaxed from where r²SCAN+rVV10 left them after a search in PBEsol, and corrected for its size, with r²SCAN+rVV10's changes of energy in a larger supercell of 100 atoms at four k-points", "program": "Our DFT code, after the semilocal runs in VASP 6.6.1, with our own scripts for the search, the relaxations and the size correction", "known_error": "As it's run here, against 42 measured levels of 3d metals on a site (19 in Si or Ge), this method was 0.23 eV off on average, or 19% of the gap (89% at worst), where guessing mid-gap is 24% off. Any that it didn't find in the gap (7) count as at its edge. That missed our pass mark, since it often mistook the change from one guest to another. It gave no value for 3 more. As it's run here, 27 levels of 3d metals were 0.44 eV from measured ones on average, or 51% of their mean depth. We count that as a miss. Any that it didn't find in the gap (7) count as at its edge. It gave no value for 3 more, which may be the harder ones. For impurities of all sorts it missed our pass mark in Ge, since it lacked over a fifth of the levels and it often mistook the change from one guest to another: 30 levels were 23% of the gap off on average, and mostly too high. The tests of the method as it's run here weren't blind: the calculation, and our rules for which values count, were refined after results on those cases had been seen, though nothing was fitted to them."}, "values": {"host_band_gap_eV": 0.47, "stable_charges": [0, -1], "further_charges_may_be_stable": true, "transition_levels": [{"charges": "0/-1", "above_valence_band_eV": null, "below_conduction_band_eV": null}]}, "second_code": {"method": "For a random sample, VASP repeated this study in DD-RSH-CAM with its own PAW files, from the same structures of r²SCAN's, which it relaxed. It shares the host's gap, the step from the supercell's k-point to the valence-band top, the permittivity and r²SCAN's changes in a larger supercell. It tried only the spins that r²SCAN had, and made no search for a lower state.", "no_value": "Its levels aren't settled, since not every run finished soundly."}}}, "agreement": "The functionals r²SCAN+rVV10, HSE06 and DD-RSH-CAM agree that this defect can turn negative (an acceptor level), and that it is stable at a charge of 0 and −1. A level counts here however deep it is, and needn't dope the crystal. Further charges may be stable in HSE06 and DD-RSH-CAM. No level has a value in two of them. Levels that aren't settled in HSE06 and DD-RSH-CAM are left out of this comparison, and may differ more. These results aren't independent: the hybrids start from r²SCAN+rVV10's structures and spins, or from each other's, and try no other charge, and r²SCAN+rVV10 takes HSE06's band edges.", "formation_energy_from_the_elements_in_mid_gap": {"about": "The guest comes from its element at 0 K, and any atom that it replaces returns to its own, so no compound limits their chemical potentials. The Fermi level is in the middle of HSE06's gap, and each method has its own lowest charge there. The elements have r²SCAN's structures and magnetic orders in each method, but for weak moments and moves worth under 0.05 eV, and any change that r²SCAN found in a larger supercell is added in each. Unless it's noted otherwise, the r²SCAN and rev-vdW-DF2 values are VASP's, shifted by our DFT code's difference from it on single points in r²SCAN. The HSE06 value comes from the same code and supercells as its levels, with no dispersion forces. The rev-vdW-DF2 value comes from single points in VASP on r²SCAN's structures and spins, at each charge within 0.5 eV of the lowest in r²SCAN. HSE06's and rev-vdW-DF2's formation energies haven't been checked against measurements.", "r²SCAN+rVV10": {"program": "VASP, shifted towards our DFT code", "charge": -1, "energy_eV": 0.71}, "HSE06": {"no_value": "It isn't settled in this method."}, "rev-vdW-DF2": {"program": "VASP, shifted towards our DFT code", "charge": -1, "energy_eV": 1.16}, "agreement": {"on_the_sign": "they agree", "spread_eV": 0.45, "spread_as_percent_of_the_mean_size": 48}}, "explaining_quantities": {"about": "These are for the first supercell, and the charges that came out stable, except those whose energy is only an estimate. Each functional relaxes from the last one's structure, and stops once it's predicted to gain under 8 meV more (16 in r²SCAN, after its first step), so distances may be a few hundredths of an Å off its own minimum, or still the last one's. One k-point can split bonds that should be equal, by as much as 6% for a soft centre in a narrow gap, and so a splitting of that size doesn't show a real distortion. A guest's move off its site may be false too. Orbitals are Kohn–Sham ones at the supercell's one k-point, which misses the band edges, and count from that functional's own valence-band top with no correction for the cell's charge, so they aren't transition levels. The nearest atoms needn't all be bonded.", "host_band_edges_on_r²SCAN+rVV10's_structure_with_the_mean_potentials_aligned": {"r²SCAN+rVV10": {"valence_band_top_eV": 0.0, "conduction_band_bottom_eV": 0.44}, "HSE06": {"valence_band_top_eV": -0.16, "conduction_band_bottom_eV": 0.44}}, "host_static_permittivity_in_r²SCAN_principal_values": [27.1, 157.0, 159.9], "r²SCAN+rVV10": {"moments_and_shares": "within VASP's atomic spheres", "nearest_atoms_of_the_replaced_atom_Å": {"Te": [2.98, 3.01, 3.02, 3.19, 3.2, 3.22]}, "by_charge": {"0": {"nearest_atoms_Å": {"Te": [2.71, 2.77, 2.78, 2.87, 2.89, 3.28]}, "guest_off_its_site_Å": 0.16, "largest_move_of_a_host_atom_Å": 0.32, "the_cell's_moment_μB": 5, "moment_on_the_guest_μB": 3.58, "highest_filled_orbital": {"eV": -0.22, "percent_on_the_guest": 2}, "lowest_empty_orbital": {"eV": 0.19, "percent_on_the_guest": 73}}, "-1": {"nearest_atoms_Å": {"Te": [2.76, 2.76, 2.8, 2.91, 2.93, 3.27]}, "guest_off_its_site_Å": 0.13, "largest_move_of_a_host_atom_Å": 0.32, "the_cell's_moment_μB": 4, "moment_on_the_guest_μB": 3.37, "highest_filled_orbital": {"eV": -0.03, "percent_on_the_guest": 80}, "lowest_empty_orbital": {"eV": 0.7, "percent_on_the_guest": 7}}}}, "HSE06": {"moments_and_shares": "Hirshfeld's and Voronoi's, in our DFT code", "nearest_atoms_of_the_replaced_atom_Å": {"Te": [2.96, 2.99, 3.0, 3.18, 3.2, 3.21]}, "by_charge": {"-1": {"is_settled": false, "nearest_atoms_Å": {"Te": [2.84, 2.85, 2.86, 2.93, 2.99, 3.28]}, "guest_off_its_site_Å": 0.12, "largest_move_of_a_host_atom_Å": 0.2, "the_cell's_moment_μB": 4, "moment_on_the_guest_μB": 3.59, "highest_filled_orbital": {"eV": -0.21, "percent_on_the_guest": 1}, "lowest_empty_orbital": {"eV": 0.98, "percent_on_the_guest": 1}}}}, "DD-RSH-CAM": {"moments_and_shares": "Hirshfeld's and Voronoi's, in our DFT code", "nearest_atoms_of_the_replaced_atom_Å": {"Te": [2.97, 3.0, 3.01, 3.19, 3.2, 3.22]}, "by_charge": {"-1": {"is_settled": false, "nearest_atoms_Å": {"Te": [2.89, 2.9, 2.9, 2.98, 3.03, 3.28]}, "guest_off_its_site_Å": 0.1, "largest_move_of_a_host_atom_Å": 0.16, "the_cell's_moment_μB": 4, "moment_on_the_guest_μB": 3.79, "highest_filled_orbital": {"eV": -0.24, "percent_on_the_guest": 1}, "lowest_empty_orbital": {"eV": 0.8, "percent_on_the_guest": 1}}}}}, "structure": {"host": {"relaxed_in": "r²SCAN+rVV10", "relaxed_by": "our DFT code", "cell": {"a": 7.526, "b": 4.339, "c": 10.692, "beta": 103.61}, "sites": [["Bi", "2m", 0.3967, 0, 0.1951], ["Sb", "2n", 0.1013, 0.5, 0.8084], ["Te", "1a", 0, 0, 0], ["Te", "1e", 0.5, 0.5, 0], ["Te", "2m", 0.2064, 0, 0.646], ["Te", "2n", 0.2771, 0.5, 0.3604]], "starting_structure": "an ordered model of a disordered alloy, made by putting other elements into a structure from the Materials Project or the Crystallography Open Database and relaxing it with the learned potential PET-OMat"}, "defect_in_r²SCAN+rVV10": {"supercell_vectors_Å": [[-7.526, 8.678, 0.004], [5.016, 4.339, 10.388], [2.51, 8.678, -10.393]], "the_16_nearest_atoms_from_the_guest_by_charge_Å": {"0": [["Te", -2.15, 0.01, -1.65], ["Te", 1.23, -1.96, -1.53], ["Te", 1.24, 1.96, -1.53], ["Te", -0.96, 2.0, 1.83], ["Te", -1.0, -2.0, 1.83], ["Te", 2.64, 0.01, 1.94], ["Bi", -3.57, 2.17, -0.04], ["Bi", -3.58, -2.18, -0.07], ["Sb", 0.15, 4.27, -0.06], ["Sb", 0.15, -4.29, -0.03], ["Bi", 3.93, 2.15, -0.06], ["Bi", 3.92, -2.17, -0.07], ["Sb", -2.31, 0.0, 3.95], ["Bi", 1.43, -2.16, 4.0], ["Bi", 1.44, 2.18, 4.0], ["Te", -2.27, -4.33, -1.82]], "-1": [["Te", 1.21, 1.96, -1.52], ["Te", -2.2, -0.02, -1.68], ["Te", 1.21, -1.99, -1.55], ["Te", -1.0, 2.01, 1.85], ["Te", -1.03, -2.02, 1.86], ["Te", 2.63, 0.0, 1.95], ["Bi", -3.57, 2.13, -0.06], ["Bi", -3.6, -2.16, -0.1], ["Sb", 0.12, 4.25, -0.06], ["Sb", 0.14, -4.28, -0.04], ["Bi", 3.88, 2.14, -0.08], ["Bi", 3.88, -2.18, -0.07], ["Sb", -2.33, 0.0, 3.92], ["Bi", 1.39, -2.18, 3.98], ["Bi", 1.41, 2.18, 4.0], ["Te", -2.3, -4.33, -1.82]]}}}, "notes": {"on all the methods": ["Charges from +3 to −3 were calculated, in a supercell of 50 atoms whose images lie 11.5 Å apart. There, at one mean-value k-point, away from Γ, VASP relaxed 75 defect structures with PBEsol, and then, with r²SCAN+rVV10, the best at each charge that the defect held. A relaxation stops, often at its first step in the second functional, once it is predicted to gain under 4 meV more in the first or 8 meV in the second (16 after its first step), and that gain is counted. One that runs out of steps may have up to 50 meV left. The size correction (after Kumagai and Oba) uses a static permittivity of 27 to 160 by axis. Across a direct gap of only 0.47 eV that permittivity may be too large, and so the correction too small. It may also be unconverged. Of the structures in PBEsol, 12 began from random distortions, at charges of 0, −1 and −2. Where PBEsol left other forms near the best there, the lowest few were relaxed in r²SCAN+rVV10 too. That stage found no clearly lower state that is counted. Since the first supercell's size can decide between close structures, four more of them, at charges of 0 and −1, were relaxed in r²SCAN+rVV10 in a larger one too. No clearly lower state came of that.", "Only the nearest neighbours are listed, so longer bonds may be left out.", "Every value leaves out spin–orbit coupling, which in r²SCAN+rVV10 narrows the host's gap by 0.35 eV (78%).", "The host was relaxed with its symmetry kept. On a coarser k-mesh that both codes took, VASP's gap with the supercell's PAW files differs from our DFT code's in HSE06 by −0.069 eV (−11.4%), and in DD-RSH-CAM by −0.055 eV (−11.9%). The conduction-band bottom is set by our DFT code's gap, so depths below it from VASP's cells would change by as much against VASP's own.", "DD-RSH-CAM's share of exact exchange comes from the electronic permittivity in r²SCAN, and wasn't made self-consistent. Fitted to the screening in the random-phase approximation on r²SCAN's bands, its inverse range is 1.17 Å⁻¹.", "Spin–orbit coupling closes the host's gap in r²SCAN, or nearly does, and may invert its bands, so that gap's change may understate how far the edges move.", "The search can still miss a lower structure. In 91 settled defects of a random sample, twelve further random starting structures at each charge that they held lowered the least energy at some Fermi level by over 0.1 eV in 11, in r²SCAN's first supercell. The median of those falls was 0.4 eV (17% of the gap), and the largest 1.9 eV. Counting unstable charges too, 27 of 424 states fell by over 0.1 eV. This record's values include no such further random structures.", "To scale any error here, 0.1 eV is 17% of this crystal's gap in HSE06. The tests and other runs of ours that the methods' notes cite mostly used earlier builds of the programs."], "on r²SCAN+rVV10": ["Aligned by the mean electrostatic potential, HSE06's valence-band top lies 0.16 eV below r²SCAN+rVV10's, and its conduction-band bottom 0.01 eV above r²SCAN+rVV10's, whose gap is 0.44 eV with the supercell's settings. Unless it is said below, a deep level stays put while those edges move, so its depth changes by that edge's shift.", "With r²SCAN+rVV10, VASP also relaxed the states that are stable or nearly so in a larger supercell, of 100 atoms whose images lie 15.1 Å apart, and corrected them likewise. That changed their energies by +0.07 eV at 0, +0.07 eV at −1 and +0.08 eV at −2. In that cell they and the perfect crystal were last relaxed with four k-points in place of one, which by itself changed their energies by up to 0.02 eV. The results include those changes, while the structures and the relaxation that follows a capture are the first cell's. Any other charge takes the change of the nearest one that was repeated. Counting from the valence-band top, the first cell alone gave (0/−1) at 0.17 eV.", "No positive state was found to be stable in the gap (though the crossing (+3/0) lies only 0.35 eV inside the valence band).", "At a charge of −1, with four unpaired electrons and 91% of the atoms' spin on one Fe, it has 6 Te at 2.76 to 3.27 Å, where Sb had 6 Te at 2.99 to 3.21 Å. At a charge of 0, with five unpaired electrons and 82% of the atoms' spin on one Fe, it has 6 Te at 2.71 to 3.28 Å, where Sb had 6 Te at 2.99 to 3.21 Å.", "These energies put the crystal 2 meV per atom above its competing phases of other formulas, which is within the functional's error, so it is taken as level with them, which narrows the chemical potentials' range or fixes them.", "At a charge of 0 the defect can capture an electron from the conduction-band bottom, which frees 0.43 eV. The atoms then move, by 1.6 amu^½ Å in mass-weighted distance, and give 0.11 eV to phonons, so the emission peaks at 0.33 eV. Of that relaxation, 0.05 eV is the correction for the cell's size, mostly for the ions' polarisation beyond it. The motion and its forces are only those within the cell. They relax too little within the cell for the phonons' energy to be told from noise, but by a classical estimate the band is 0.17 eV wide at half its height at 300 K. As it came, that energy is 13 meV, for a Huang–Rhys factor of 7.9, which is only for information. The two states' parabolas cross 0.25 eV up, which is the classical barrier to capture without light. Any error in HSE06's gap passes into these energies. This isn't the light of a transition within Fe's own d or f shells, which wasn't calculated. With so little relaxation the barrier can't be told from noise either. In our tests of an earlier version of this method in GaN, emission peaks were 0.15 to 0.9 eV too low, or 4 to 26% of its gap.", "Where Fe has a partly filled d or f shell, its levels are less sure, since r²SCAN misplaces such a shell.", "With the Fermi level at the valence-band top, the formation energy is 1.81 eV at a charge of +3. By these runs that charge is never stable, and in a larger cell the defect may not keep it.", "The chemical potentials rest on energies at 0 K in r²SCAN+rVV10, by our DFT code, of the elements, the host and any competing phases, each relaxed within its symmetry and searched for lower magnetic states in small cells. Those phases were picked from lists of known and predicted crystals by earlier calculations and learned potentials' estimates, so one may have been missed. Unmeasured cells that seem to be only the host with a little of the guest weren't counted."], "on HSE06": ["Our DFT code then relaxed the perfect cell and five of the defect's structures in HSE06, on the same lattice but without dispersion forces. The perfect cell's atoms moved by up to 0.05 Å, which gained 0.05 eV, and the defect's structures were given the same moves beforehand. The valence-band top and the gap of 0.63 eV are HSE06's by our DFT code for the crystal's own cell, whose atoms were relaxed likewise, but on a k-mesh and with its symmetry kept. That widened the gap by 0.03 eV.", "At each structure's end our DFT code searched for a lower electronic state, with the net spin free. The atoms were held in that search, so it can miss a state that is lower only once they have moved. For the states that count it found none more than 0.03 eV lower.", "With r²SCAN+rVV10, VASP also relaxed the states that are stable or nearly so in a larger supercell, of 100 atoms whose images lie 15.1 Å apart, and corrected them likewise. That changed their energies by +0.07 eV at 0, +0.07 eV at −1 and +0.08 eV at −2. In that cell they and the perfect crystal were last relaxed with four k-points in place of one, which by itself changed their energies by up to 0.02 eV. HSE06 wasn't run in that cell, and its energies at those charges are given the same changes. Any other charge takes the change of the nearest one that was repeated.", "As the Fermi level rises through the gap, the defect's charge goes from 0 to −1. (0/−1) isn't settled: at a charge of 0, a further hole may well be held like the one before it, but this method can't show by how much. It isn't known whether the defect can turn positive.", "Counting from the valence-band top, the study from r²SCAN+rVV10's energies, in HSE06's gap of 0.60 eV on r²SCAN's structure, has (0/−1) at 0.17 eV.", "At a charge of −1, with four unpaired electrons and 90% of the atoms' spin on one Fe, it has 6 Te at 2.84 to 3.28 Å, where Sb had 6 Te at 2.96 to 3.20 Å.", "In HSE06 some of the charge is in a band at a charge of +3 and −2, so those are left out.", "The defect's own relaxation in HSE06 gained 0.07 eV at 0 and 0.07 eV at −1.", "Where Fe has a partly filled d or f shell, its levels are less sure, since its starting structures and spins come from semilocal functionals, and a hybrid too can misplace such a shell.", "These further numbers aren't settled. Another state at a charge of 0 isn't counted, since some of the charge is in a band. If it is counted, then by HSE06's own states, at +3, 0, −1 and −2, (0/−1) lies 0.11 eV inside the valence band. The energy of so spread a hole depends on the cell. At its one k-point, the perfect crystal's highest filled level lies 0.21 eV below the valence-band top, and the hole gains up to 0.08 eV by exchange with itself."], "on DD-RSH-CAM": ["Our DFT code then relaxed the perfect cell and five of the defect's structures in DD-RSH-CAM, on the same lattice but without dispersion forces. The perfect cell's atoms moved by up to 0.02 Å, which gained 0.00 eV, and the defect's structures were given the same moves beforehand. The valence-band top and the gap of 0.47 eV are DD-RSH-CAM's by our DFT code for the crystal's own cell, whose atoms were relaxed likewise, but on a k-mesh and with its symmetry kept. That widened the gap by 0.01 eV. DD-RSH-CAM's share of exact exchange falls from 100% at short range to 3% at long range, which is the inverse of the crystal's electronic permittivity, and is half way between at 0.4 Å.", "At each structure's end our DFT code searched for a lower electronic state, with the net spin free. The atoms were held in that search, so it can miss a state that is lower only once they have moved. At a charge of 0 it found a state 0.07 eV lower, with a net moment of 3.0 μB, which isn't counted, since a carrier is in a band or a wide orbital there, which gains too much by exchange with itself in so small a cell.", "With r²SCAN+rVV10, VASP also relaxed the states that are stable or nearly so in a larger supercell, of 100 atoms whose images lie 15.1 Å apart, and corrected them likewise. That changed their energies by +0.07 eV at 0, +0.07 eV at −1 and +0.08 eV at −2. In that cell they and the perfect crystal were last relaxed with four k-points in place of one, which by itself changed their energies by up to 0.02 eV. DD-RSH-CAM wasn't run in that cell, and its energies at those charges are given the same changes. Any other charge takes the change of the nearest one that was repeated.", "As the Fermi level rises through the gap, the defect's charge goes from 0 to −1. (0/−1) isn't settled: at a charge of 0, a further hole may well be held like the one before it, but this method can't show by how much. It isn't known whether the defect can turn positive.", "Counting from the valence-band top, the study from r²SCAN+rVV10's energies, in HSE06's gap of 0.6 eV, has (0/−1) at 0.17 eV. That puts (0/−1) 0.43 eV below HSE06's conduction-band bottom.", "At a charge of −1, with four unpaired electrons and 95% of the atoms' spin on one Fe, it has 6 Te at 2.89 to 3.28 Å, where Sb had 6 Te at 2.98 to 3.21 Å.", "In DD-RSH-CAM some of the charge is in a band at a charge of +3 and −2, so those are left out.", "The defect's own relaxation in DD-RSH-CAM gained 0.09 eV at 0 and 0.14 eV at −1.", "Where Fe has a partly filled d or f shell, its levels are less sure, since its starting structures and spins come from semilocal functionals, and a hybrid too can misplace such a shell.", "These further numbers aren't settled. Another state at a charge of 0 isn't counted, since some of the charge is in a band. If it is counted, then by DD-RSH-CAM's own states, at +3, 0, −1 and −2, (0/−1) lies 0.15 eV inside the valence band. The energy of so spread a hole depends on the cell. At its one k-point, the perfect crystal's highest filled level lies 0.23 eV below the valence-band top, and the hole gains up to 0.06 eV by exchange with itself."]}, "run_times": ["HSE06 single point, with a search for lower states, in our DFT code (50 atoms): 541 s on 8 vCPUs (Intel Xeon).", "HSE06 relaxation, with a search for lower states, in our DFT code, 6 runs (50 atoms): 288 to 11,447 s each on 8 vCPUs (AMD EPYC, Intel Xeon).", "HSE06 band edges of the host in our DFT code, 2 runs (10 atoms): 20 to 28 s each on 16 vCPUs (AMD EPYC).", "HSE06 relaxation of the host's own cell in our DFT code (10 atoms): 47 s on 8 vCPUs (AMD EPYC).", "DD-RSH-CAM single point, with a search for lower states, in our DFT code (50 atoms): 763 s on 8 vCPUs (Intel Xeon).", "DD-RSH-CAM relaxation, with a search for lower states, in our DFT code, 6 runs (50 atoms): 314 to 40,035 s each on 8 vCPUs (AMD EPYC, Intel Xeon).", "DD-RSH-CAM band edges of the host in our DFT code, 2 runs (10 atoms): 23 to 28 s each on 16 vCPUs (AMD EPYC).", "DD-RSH-CAM relaxation of the host's own cell in our DFT code (10 atoms): 58 s on 8 vCPUs (AMD EPYC).", "HSE06 single point of a reference in our DFT code, 2 runs (1 to 2 atoms): 23 to 43 s each on 8 vCPUs (AMD EPYC).", "r²SCAN+rVV10 single point, with a search for lower states, in our DFT code, 3 runs (50 atoms): 142 to 962 s each on 8 vCPUs (Intel Xeon).", "r²SCAN+rVV10 single point of a reference in our DFT code, 2 runs (1 to 2 atoms): 4 s each on 8 vCPUs (AMD EPYC)."]}